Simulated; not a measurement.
{"formula": "Ag2AuTe2", "space_group": "C2/m", "property": "Bader charges", "method": {"name": "r²SCAN+rVV10, with Bader's analysis of the density", "program": "our DFT code", "known_error": "In our tests on over 100 crystals, our DFT code's and VASP's mean charges of an element differed by 0.01 e in the median, and by about 0.3 e at most, in perchlorates, where our DFT code's match a calculation with all the electrons."}, "notes": ["A Bader charge is not an oxidation state: in a salt it's usually smaller, and in an alloy it also counts how the atoms share the space.", "Our own script averages the atoms' charges, and gives any maximum of the density on a bond between two like atoms of a non-metal or metalloid to those atoms.", "Electrons between the atoms, as in an electride, count as an atom's unless the density has a maximum there.", "The values leave out spin–orbit coupling."], "structure": {"cell": {"a": 8.827, "b": 3.909, "c": 7.783, "beta": 116.44}, "sites": [["Ag", "4i", 0.1754, 0, 0.5772], ["Au", "2a", 0, 0, 0], ["Te", "4i", 0.5258, 0, 0.7686]], "relaxed_in": "r²SCAN+rVV10", "starting_structure": "a calculated one from the Alexandria database"}, "values": {"mean_charges_e": {"Ag": 0.15, "Au": -0.2, "Te": -0.05}, "mean_basin_volumes_Å3": {"Ag": 19.7, "Au": 24.7, "Te": 28.1}}, "ground_state": {"method": "r²SCAN+rVV10", "program": "our DFT code", "energy_above_hull_meV_per_atom": 84, "magnetic_order": "none"}, "run_times": {"this_property": ["Our DFT code, r²SCAN+rVV10 single point with Bader charges (5 atoms, 800 k-points): 11 s on 16 vCPUs (AMD EPYC)."]}}